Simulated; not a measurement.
{"formula": "MgRhCuGa", "space_group": "Pmmm", "property": "optical response and colour of a metal", "method": {"name": "r²SCAN", "program": "dft", "known_error": "In our tests on 21 metals, its reflectance near 633 nm missed the measured one by 4 percentage points in the median, but by 19 to 28 in copper, TiN and AuAl₂, and in an earlier test by 38 in VN."}, "notes": ["The spectrum is that of independent particles, without local fields or spin–orbit coupling. The free electrons' damping isn't calculated, but taken as 0.1 eV. The transitions between bands are smeared by 0.1 eV, and their lifetimes, which would smooth peaks and dips, are left out.", "A reflectance is a flat surface's at normal incidence, and the colour is that of its mirror reflection in daylight. They and ε are means over polarisations. The film is free-standing and has that mean ε, and the sunlight is AM1.5G. The sphere is far smaller than the wavelength, and a value for a range is a mean over photon energy.", "r²SCAN puts the filled d bands of Cu too high, so any transitions from them begin too low, in a true metal by some tenths of an eV.", "The lowest plasmon is taken as the first energy at which ε₁ rises through zero with an ε₂ under 2, or under 5 if that zero is sharp. The strongest peak of energy loss can lie far higher. Over 8 eV ε₁ often grazes zero, so the plasmon can be many eV wide, and another zero could have counted. Its energy hasn't been tested against measurement."], "structure": {"cell": {"a": 3.06, "b": 4.234, "c": 4.291}, "sites": [["Mg", "1a", 0, 0, 0], ["Rh", "1d", 0.5, 0, 0.5], ["Cu", "1f", 0.5, 0.5, 0], ["Ga", "1g", 0, 0.5, 0.5]], "relaxed_in": "r²SCAN", "starting_structure": "a calculated one from the Alexandria database"}, "values": {"unscreened_plasma_energy_of_free_electrons_eV": 6.42, "least_unscreened_plasma_energy_over_polarisations_eV": 5.06, "polarisation_of_plasmon_and_onset": "along b", "lowest_plasmon_eV": 16.4, "interband_onset_eV": null, "reflectance_percent": {"450 nm": 44, "550 nm": 46, "633 nm": 55, "650 nm": 56}, "permittivity_at_633_nm": {"ε1": -3.4, "ε2": 7.0}, "interband_ε2": {"0.5 eV": 37, "0.75 eV": 25, "1 eV": 22, "1.25 eV": 14, "1.5 eV": 8.8, "2 eV": 6.3, "3 eV": 12, "5 eV": 9.2}, "plasmonic_quality_−ε1/ε2_at_633_nm": 0.49, "colour_CIELAB": {"L*": 75, "a*": 6, "b*": 4, "C*": 7}, "sunlight_absorbed_by_an_opaque_piece_percent": 36, "daylight_through_a_10_nm_film_percent": 45, "width_of_hyperbolic_range_eV": 0.11, "absorption_of_a_small_sphere_in_water_um2_per_um3": {"400 to 700 nm": 22, "700 to 1350 nm": 6.3}, "mean_interband_ε2_from_800_to_2500_nm": 20}, "ground_state": {"method": "r²SCAN", "program": "dft", "energy_above_hull_meV_per_atom": 106, "magnetic_order": "none"}, "notes_on_the_results": {"notes": ["The free electrons' plasma energy is 6.42 eV (5.1 along a, 7.2 along b and 6.8 along c). The plasmon is given for light polarised along b, where the crystal conducts best. That polarisation's ε₁ first rises through zero at 2.73 eV, but with an ε₂ of 6.9 that is too damped to count as a plasmon. The lowest zero that is sharp, or has little loss, is the plasmon at 16.40 eV.", "Up to 8 eV, the mean ε₂ of the transitions between bands has local peaks of 13 at 2.7 eV and 9.7 at 4.8 eV. For light polarised along b, the ε₂ of the transitions between bands is already over 1 at 0.3 eV, the lowest energy that is looked at, so no onset is given. A clear window, in which it stays under 1 just above the plasmon, is looked for only where the plasmon lies under 5 eV.", "At 633 nm, by axis, ε is 7.0 + 6.2i along a, −8.5 + 7.8i along b and −8.7 + 6.9i along c. Depending on the polarisation, it reflects 29% along a, 67% along b and 69% along c, a contrast of 40 points.", "The absorption of a small sphere of it in water has no strong, clear peak between 0.5 and 5 eV, but rises to 53 μm² per μm³ by 5 eV. The sphere's plasmon needs ε₁ near −3.5 and a small ε₂.", "From 1.93 eV to 2.04 eV the crystal is hyperbolic: ε₁ is negative for one polarisation and positive for another, and in both larger in size than ε₂. The loss matters least at 1.98 eV, where ε is 7.6 + 6.3i along a, −8.2 + 7.6i along b and −8.2 + 6.8i along c. Its lower end is set by the positive ε₁, and just beyond it ε is 6.0 + 6.1i along a. Its upper end is set by the negative ε₁, and just beyond it ε is −6.5 + 6.5i along c."]}, "run_times": {"this_property": ["r²SCAN single point with independent-particle optics (4 atoms, 980 k-points, 490-point k-mesh for the optics, 54 bands, k·p interpolation between the k-points): 57 s on 4 vCPUs (Intel Xeon)."]}}